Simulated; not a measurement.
{"formula": "Cs2CdCl3F", "space_group": "Immm", "property": "Bader charges", "method": {"name": "r²SCAN+rVV10, with Bader's analysis of the density", "program": "our DFT code", "known_error": "In our tests on over 100 crystals, our DFT code's and VASP's mean charges of an element differed by 0.01 e in the median, and by about 0.3 e at most, in perchlorates, where our DFT code's match a calculation with all the electrons."}, "notes": ["A Bader charge is not an oxidation state: in a salt it's usually smaller, and in an alloy it also counts how the atoms share the space.", "Our own script averages the atoms' charges, and gives any maximum of the density on a bond between two like atoms of a non-metal or metalloid to those atoms.", "The remaining notes are on the crystal's structure and ground state.", "The gap of a halide in r²SCAN+rVV10 is typically 25 to 35% too narrow, by our tests."], "values": {"mean_charges_e": {"Cs": 0.86, "Cd": 1.32, "Cl": -0.75, "F": -0.8}, "mean_basin_volumes_Å3": {"Cs": 36.7, "Cd": 15.3, "Cl": 32.0, "F": 17.2}}, "structure": {"cell": {"a": 4.511, "b": 5.296, "c": 17.171}, "sites": [["Cs", "4i", 0, 0, 0.3548], ["Cd", "2a", 0, 0, 0], ["Cl", "2d", 0.5, 0, 0.5], ["Cl", "4i", 0, 0, 0.1527], ["F", "2b", 0, 0.5, 0.5]], "relaxed_in": "r²SCAN+rVV10", "starting_structure": "a calculated one from the Alexandria database"}, "ground_state": {"method": "r²SCAN+rVV10", "program": "our DFT code", "energy_above_hull_meV_per_atom": 23, "magnetic_order": "none"}, "run_times": {"this_property": ["Our DFT code, r²SCAN+rVV10 single point with Bader charges (7 atoms, 240 k-points): 29 s on 4 vCPUs (Intel Xeon)."]}}